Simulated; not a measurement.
{"formula": "AgAuF2", "space_group": "R-3m", "property": "orbital make-up of the electronic states", "method": {"name": "r²SCAN, with Löwdin's projections of the states", "program": "our DFT code", "known_error": "In our tests on 61 crystals, our DFT code and VASP agreed within 0.05 eV on a centre and 1 point on a share nine times in ten, but another choice of orbitals often changes a share by 10 to 60% of itself, and typically moves a centre by 0.1 eV, or by 0.3 for an early metal's d and 0.7 for a metal's p."}, "notes": ["Our DFT code projects the states on free atoms' orbitals, made orthogonal by Löwdin's method, and our own script averages over energy, so counts and shares are approximate.", "A shell's centre is the mean energy of the middle 80% of its filled states, over all its element's atoms, and its marks are the means around their 10% and 90% points. Its count includes its share of the bonds, so a formally empty shell has one too.", "What a shell has below the lowest energy that is counted, as in the 2s bands of N, O and F, is left out, so its count can be short.", "Energies are from the Fermi level, and states are counted down to −12 eV. A shell may have gaps between its marks, so its centre is a mean and needn't be a level. Weight in a distant band can pull a mark far out, and the centre too.", "Densities of states are of both spins, and are converged to about 5%, except beside narrow peaks and in dips. Those at the Fermi level are averaged over about 0.1 eV, so beside a steep edge they take in its tail.", "The rest of the states lies in shells that aren't named, such as most elements' outer s, or in no orbital, as between the atoms. Most metals' empty p shells aren't projected on, so their neighbours' counts and shares take in part of that weight.", "These states are calculated without spin–orbit coupling, which would split Au 5d.", "The remaining notes are on the crystal's structure and ground state.", "r²SCAN puts Cu's and Ag's filled d levels too high, so such a compound's gap is typically 1 to 2 eV too narrow, and can close."], "values": {"filled_shells": {"Ag 4d": {"electrons_per_atom": 9.9, "centre_eV": -2.57, "lower_mark_eV": -4.6, "upper_mark_eV": -1.6}, "Au 5d": {"electrons_per_atom": 9.5, "centre_eV": -2.8, "lower_mark_eV": -5.3, "upper_mark_eV": -1.2}, "F 2p": {"electrons_per_atom": 5.6, "centre_eV": -5.14, "lower_mark_eV": -6.9, "upper_mark_eV": -2.0}}, "states_at_the_fermi_level_per_eV_per_atom": 0.15, "mean_states_per_eV_per_atom_in_ranges_from_the_fermi_level": {"−1.5 to 0 eV": 0.44, "−0.3 to 0 eV": 0.44, "0 to 0.3 eV": 0.064, "0 to 1.5 eV": 0.084}, "shares_at_the_fermi_level_percent": {"Au 5d": 55, "F 2p": 18, "Ag 4d": 8, "the rest": 20}, "states_at_the_fermi_level_per_eV_per_atom_of_its_element": {"Ag 4d": 0.048, "Au 5d": 0.34, "F 2p": 0.055}}, "structure": {"cell": {"a": 3.096, "c": 22.2}, "sites": [["Ag", "3a", 0, 0, 0], ["Au", "3b", 0, 0, 0.5], ["F", "6c", 0, 0, 0.4073]], "relaxed_in": "r²SCAN", "starting_structure": "a calculated one from the Alexandria database"}, "ground_state": {"method": "r²SCAN", "program": "our DFT code", "energy_above_hull_meV_per_atom": 99, "magnetic_order": "none"}, "notes_on_the_results": {"notes": ["Within 1.5 eV of the Fermi level the density of states, per eV and atom and averaged over about 0.1 eV, is highest (1.73) at the lower end of that range. Within 1.5 eV of the Fermi level it is lowest (0.049) at +0.20 eV."]}, "run_times": {"this_property": ["Our DFT code, r²SCAN single point with density of states (4 atoms, 13×13×13 k-mesh, 25×25×25 k-mesh for the density of states): 14 s on 16 vCPUs (AMD EPYC)."]}}